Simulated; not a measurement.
{"material": "amorphous Si₀.₇B₀.₃O₁.₈₅ on monolayer WSe₂", "family": "amorphous insulators on monolayer channels", "design": {"channel": "WSe2", "host": "Si", "guest": "B", "share": 0.3, "nitrogen": 0}, "what": "one cell of amorphous Si₀.₇B₀.₃O₁.₈₅", "formula": "B12O74Si28", "method": "Quenched from the melt with the learned potential PET-MAD, which also gave the vibrations, and relaxed with its cell in r²SCAN (our DFT code). The gap with vibrations is from one snapshot, so its difference from the gap at rest is noisy. A gap is at Γ. It passes over one filled level for every 20 anions, and up to as many empty ones that are spread over fewer than ten atoms. The optical permittivity is from r²SCAN in VASP.", "check_against_measurements": {"summary": "This method failed its check, against 20 barriers for holes by photoemission on MoS₂ and WS₂ of one or more layers. A change of insulator was 1.31 eV off (root mean square), where 0.5 was allowed and predicting no change gives 1.28. The values were 1.0 eV off, and the worst, one each of TiO₂ and ZnO, 2.5 eV. Three changes of channel on silica were 0.95 eV off, against 0.57. Six conduction edges by internal photoemission were from 0.4 eV too low to 1.4 eV too high. These figures are from before hydrogen was tethered to the anions in the melt. The channel's gap, which the barrier for electrons subtracts, is unchecked, as are the density, the permittivity and the bonds.", "properties": {}}, "caveats": ["By our own rule, a cell is partly crystallised if its cations' strongest Bragg peak is over half a perfect crystal's. Glassy ones have 0.15 to 0.4 of it, and some lie between.", "The hybrid's gaps of these glasses can miss those of real films by about 2 eV either way. Silica's is 9.9 eV against a measured 8.9 (Afanas'ev and Stesmans, 2000)."], "quench_ps": 13.8, "partly_crystallised": false, "density_g_cm3": 2.263, "optical_permittivity_zz": 2.166, "gap_ev": {"r2scan": 6.497, "hse06": 7.66, "dielectric_dependent_pbe0": 10.661, "dielectric_dependent_pbe0_with_vibrations": 10.11}, "cations": {"B": {"anions_around": 2.917, "median_bond_angstrom": 1.367}, "Si": {"anions_around": 4.0, "median_bond_angstrom": 1.62}}, "largest_force_left_ev_angstrom": 0.021, "structure_from_learned_potential": {"lattice_angstrom": [[11.498, 0.0, 0.0], [0.0, 11.498, 0.0], [0.0, 0.0, 11.498]], "sites_fractional": [["Si", 0.4464, 0.4803, 0.5065], ["B", 0.6493, 0.9719, 0.2222], ["B", 0.9573, 0.1761, 0.1467], ["B", 0.7693, 0.6711, 0.3078], ["Si", 0.8257, 0.0124, 0.8719], ["O", 0.3661, 0.084, 0.2074], ["O", 0.0781, 0.1902, 0.9277], ["O", 0.5124, 0.928, 0.8309], ["Si", 0.0297, 0.7325, 0.7814], ["O", 0.3761, 0.7736, 0.7287], ["O", 0.7194, 0.6111, 0.6251], ["O", 0.3332, 0.222, 0.6724], ["Si", 0.5669, 0.3642, 0.2999], ["O", 0.9696, 0.2549, 0.739], ["O", 0.4564, 0.2129, 0.0468], ["O", 0.3007, 0.7431, 0.0456], ["O", 0.5788, 0.8735, 0.2401], ["O", 0.4862, 0.6673, 0.2203], ["O", 0.1877, 0.5809, 0.5903], ["B", 0.7135, 0.1088, 0.3882], ["O", 0.3318, 0.9897, 0.7045], ["Si", 0.856, 0.588, 0.6465], ["B", 0.236, 0.655, 0.094], ["Si", 0.4874, 0.144, 0.1671], ["O", 0.718, 0.619, 0.9343], ["O", 0.7701, 0.9489, 0.2001], ["Si", 0.2804, 0.1138, 0.7436], ["O", 0.0714, 0.8285, 0.6855], ["O", 0.8659, 0.2268, 0.2065], ["B", 0.1238, 0.2359, 0.0265], ["O", 0.0582, 0.9921, 0.5054], ["Si", 0.5812, 0.6495, 0.9519], ["Si", 0.6002, 0.0092, 0.7572], ["O", 0.0681, 0.2002, 0.4249], ["O", 0.2358, 0.2767, 0.0313], ["O", 0.3247, 0.501, 0.4348], ["O", 0.5712, 0.0, 0.6198], ["Si", 0.6358, 0.6718, 0.5293], ["O", 0.8809, 0.4603, 0.6965], ["Si", 0.441, 0.5557, 0.1467], ["O", 0.7797, 0.1369, 0.9197], ["Si", 0.0023, 0.728, 0.043], ["O", 0.7333, 0.968, 0.7759], ["Si", 0.2133, 0.5512, 0.7251], ["Si", 0.3468, 0.3513, 0.727], ["O", 0.8285, 0.9235, 0.9785], ["O", 0.7776, 0.1954, 0.4154], ["O", 0.5317, 0.2323, 0.2692], ["O", 0.0257, 0.783, 0.913], ["Si", 0.9815, 0.6551, 0.4175], ["Si", 0.1354, 0.0775, 0.4223], ["O", 0.7175, 0.69, 0.2024], ["O", 0.5237, 0.669, 0.8256], ["O", 0.7111, 0.3753, 0.2971], ["O", 0.4914, 0.4427, 0.2126], ["O", 0.5301, 0.3958, 0.4318], ["Si", 0.034, 0.1473, 0.8026], ["O", 0.1466, 0.0442, 0.2834], ["O", 0.3943, 0.3389, 0.8608], ["O", 0.9011, 0.6319, 0.0333], ["O", 0.9646, 0.8337, 0.1292], ["O", 0.2266, 0.8378, 0.5204], ["O", 0.3424, 0.5809, 0.7769], ["O", 0.2991, 0.8942, 0.9105], ["O", 0.5963, 0.0577, 0.15], ["O", 0.2169, 0.4105, 0.7366], ["O", 0.6177, 0.8067, 0.5656], ["O", 0.9513, 0.0632, 0.1132], ["Si", 0.8263, 0.2974, 0.3203], ["Si", 0.8667, 0.3445, 0.7696], ["Si", 0.38, 0.8957, 0.7971], ["O", 0.1423, 0.1093, 0.7238], ["O", 0.3101, 0.8909, 0.3152], ["O", 0.9051, 0.6845, 0.7364], ["O", 0.1058, 0.5968, 0.38], ["O", 0.7007, 0.6664, 0.4051], ["O", 0.3156, 0.1293, 0.8796], ["B", 0.7987, 0.5787, 0.0139], ["Si", 0.0901, 0.8601, 0.5484], ["Si", 0.3183, 0.9213, 0.4534], ["Si", 0.1871, 0.5173, 0.4643], ["O", 0.9371, 0.3566, 0.3845], ["O", 0.7734, 0.4708, 0.0622], ["O", 0.2984, 0.5615, 0.1366], ["O", 0.6534, 0.0242, 0.3591], ["O", 0.6686, 0.3236, 0.9565], ["O", 0.8656, 0.3757, 0.9083], ["O", 0.5811, 0.1416, 0.808], ["O", 0.1168, 0.6212, 0.7966], ["O", 0.5808, 0.7637, 0.0357], ["O", 0.7421, 0.2831, 0.7435], ["Si", 0.3524, 0.2417, 0.9567], ["B", 0.7677, 0.3878, 0.9779], ["B", 0.4154, 0.6727, 0.7775], ["Si", 0.6852, 0.222, 0.858], ["O", 0.4253, 0.4203, 0.6325], ["O", 0.2698, 0.0566, 0.468], ["O", 0.9253, 0.585, 0.5249], ["O", 0.8877, 0.6569, 0.312], ["O", 0.0064, 0.7842, 0.4652], ["O", 0.1172, 0.6608, 0.0935], ["O", 0.0534, 0.243, 0.123], ["B", 0.5462, 0.901, 0.557], ["B", 0.277, 0.8568, 0.0196], ["O", 0.2323, 0.932, 0.0999], ["O", 0.9512, 0.0343, 0.8135], ["B", 0.0444, 0.3164, 0.4245], ["Si", 0.8757, 0.943, 0.1103], ["Si", 0.5903, 0.7518, 0.1768], ["Si", 0.2643, 0.9884, 0.2245], ["O", 0.5121, 0.6039, 0.5266], ["O", 0.4489, 0.897, 0.4916], ["O", 0.5025, 0.5532, 0.0193], ["O", 0.127, 0.3897, 0.4658]]}, "structure_after_r2scan": {"lattice_angstrom": [[11.192, 0.089, -0.028], [0.089, 11.877, 0.034], [-0.028, 0.034, 11.594]], "sites_fractional": [["Si", 0.4525, 0.4805, 0.5056], ["B", 0.6404, 0.9775, 0.1845], ["B", 0.9644, 0.1605, 0.146], ["B", 0.7682, 0.6898, 0.3122], ["Si", 0.8359, 0.0198, 0.8603], ["O", 0.3518, 0.0857, 0.2048], ["O", 0.0701, 0.2013, 0.9195], ["O", 0.5213, 0.926, 0.8374], ["Si", 0.0283, 0.7191, 0.7799], ["O", 0.3548, 0.7832, 0.7629], ["O", 0.7136, 0.607, 0.6191], ["O", 0.3528, 0.2231, 0.674], ["Si", 0.5637, 0.3637, 0.2991], ["O", 0.9602, 0.2566, 0.729], ["O", 0.4484, 0.2212, 0.0518], ["O", 0.2969, 0.7524, 0.0459], ["O", 0.5652, 0.891, 0.2101], ["O", 0.4897, 0.6776, 0.2154], ["O", 0.1782, 0.5698, 0.5851], ["B", 0.7368, 0.0749, 0.4185], ["O", 0.333, 0.9951, 0.7219], ["Si", 0.8532, 0.5818, 0.6396], ["B", 0.2372, 0.6634, 0.0952], ["Si", 0.4698, 0.1563, 0.1739], ["O", 0.7227, 0.6188, 0.9301], ["O", 0.7611, 0.9583, 0.175], ["Si", 0.2895, 0.1228, 0.7447], ["O", 0.0704, 0.8155, 0.6884], ["O", 0.8724, 0.201, 0.2123], ["B", 0.1192, 0.241, 0.0181], ["O", 0.0565, 0.9815, 0.5162], ["Si", 0.5841, 0.6546, 0.948], ["Si", 0.6014, 0.008, 0.7584], ["O", 0.0687, 0.193, 0.4511], ["O", 0.2282, 0.2928, 0.0186], ["O", 0.3249, 0.4899, 0.4364], ["O", 0.5645, 0.995, 0.6253], ["Si", 0.6295, 0.6763, 0.5294], ["O", 0.8725, 0.4541, 0.6816], ["Si", 0.4488, 0.5648, 0.1472], ["O", 0.7879, 0.1405, 0.9083], ["Si", 0.9958, 0.7211, 0.0422], ["O", 0.7417, 0.9762, 0.766], ["Si", 0.217, 0.5466, 0.7172], ["Si", 0.3615, 0.3506, 0.7234], ["O", 0.8372, 0.9314, 0.9642], ["O", 0.7779, 0.1764, 0.417], ["O", 0.498, 0.2458, 0.2749], ["O", 0.0172, 0.7664, 0.9102], ["Si", 0.9859, 0.6546, 0.4179], ["Si", 0.1309, 0.0715, 0.4381], ["O", 0.7202, 0.7149, 0.2064], ["O", 0.5228, 0.6741, 0.8242], ["O", 0.7093, 0.3476, 0.2875], ["O", 0.5016, 0.4555, 0.2138], ["O", 0.5423, 0.4033, 0.4303], ["Si", 0.0356, 0.158, 0.7933], ["O", 0.1357, 0.046, 0.2983], ["O", 0.4059, 0.3412, 0.8588], ["O", 0.901, 0.6203, 0.0435], ["O", 0.9544, 0.8275, 0.1212], ["O", 0.2371, 0.8378, 0.5306], ["O", 0.3495, 0.5878, 0.7528], ["O", 0.3099, 0.919, 0.9372], ["O", 0.5924, 0.0818, 0.1635], ["O", 0.2287, 0.4108, 0.7323], ["O", 0.6109, 0.8012, 0.5827], ["O", 0.9634, 0.052, 0.1083], ["Si", 0.8246, 0.2705, 0.3214], ["Si", 0.8559, 0.3457, 0.7591], ["Si", 0.3804, 0.9047, 0.8179], ["O", 0.1495, 0.1305, 0.715], ["O", 0.3066, 0.8971, 0.3206], ["O", 0.9035, 0.6702, 0.7326], ["O", 0.1054, 0.5864, 0.3754], ["O", 0.6953, 0.6848, 0.4062], ["O", 0.3151, 0.1432, 0.8806], ["B", 0.7992, 0.5708, 0.0105], ["Si", 0.0948, 0.8525, 0.5547], ["Si", 0.3221, 0.9212, 0.4575], ["Si", 0.1831, 0.5053, 0.4618], ["O", 0.9328, 0.3362, 0.3845], ["O", 0.7667, 0.4661, 0.0528], ["O", 0.3032, 0.5728, 0.1362], ["O", 0.6976, 0.9795, 0.4197], ["O", 0.6648, 0.3157, 0.9547], ["O", 0.8567, 0.3819, 0.8946], ["O", 0.5785, 0.1358, 0.8098], ["O", 0.1207, 0.6123, 0.7945], ["O", 0.5848, 0.7663, 0.0284], ["O", 0.7278, 0.2855, 0.7394], ["Si", 0.3509, 0.2532, 0.9538], ["B", 0.7605, 0.386, 0.9693], ["B", 0.4094, 0.6817, 0.7808], ["Si", 0.6815, 0.2199, 0.8543], ["O", 0.4407, 0.4185, 0.6306], ["O", 0.2707, 0.0509, 0.4783], ["O", 0.9253, 0.5847, 0.5205], ["O", 0.8885, 0.6691, 0.3155], ["O", 0.02, 0.7762, 0.4666], ["O", 0.1161, 0.6639, 0.0969], ["O", 0.0564, 0.2308, 0.1187], ["B", 0.5497, 0.8997, 0.5607], ["B", 0.2731, 0.8654, 0.0338], ["O", 0.2152, 0.9274, 0.116], ["O", 0.964, 0.0408, 0.8031], ["B", 0.0419, 0.3046, 0.4325], ["Si", 0.8788, 0.9427, 0.0971], ["Si", 0.5891, 0.7635, 0.1686], ["Si", 0.2524, 0.9911, 0.2327], ["O", 0.5062, 0.6062, 0.5196], ["O", 0.4594, 0.899, 0.4828], ["O", 0.5076, 0.5625, 0.0194], ["O", 0.1236, 0.3821, 0.4644]]}, "run_times": ["r²SCAN and HSE06 on the channel in our DFT code, 2 runs (3 to 12 atoms): 24 to 45 s each on 16 vCPUs (AMD EPYC, Intel Xeon).", "melt, quench and vibrations of the glass with PET-MAD, 6 runs (114 atoms): 1,410 to 1,624 s each on 4 vCPUs (Intel Xeon).", "r²SCAN relaxation of the glass in our DFT code, 6 runs (114 atoms): 111 to 487 s each on 16 vCPUs (AMD EPYC, Intel Xeon).", "levels of the glass in our DFT code, once with HSE06 and twice with dielectric-dependent PBE0, 6 runs (114 atoms): 190 to 343 s each on 16 vCPUs (AMD EPYC).", "melt and quench of the film with PET-MAD, 16 runs (146 atoms): 2,029 to 3,299 s each on 4 vCPUs (AMD EPYC).", "relaxation of the sheet on the film with PET-MAD and D3, 16 runs (182 atoms): 322 to 1,166 s each on 4 vCPUs (AMD EPYC, Intel Xeon).", "r²SCAN+rVV10 relaxation of the stack in our DFT code, 16 runs (182 atoms): 78 to 187 s each on 16 vCPUs (AMD EPYC, Intel Xeon)."]}